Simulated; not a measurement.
{"formula": "Al2W3O12", "space_group": "Pbcn", "property": "the electronic and static permittivities, Born charges and optical vibrations at Γ", "method": {"name": "the dielectric response, starting from the crystal as relaxed in LDA", "program": "our DFT code", "run_in": "LDA", "as_run": ["Our DFT code calculated the response to a field and the vibrations at Γ by perturbation theory in LDA, for the relaxed crystal."], "by_quantity": ["birefringence: LDA, of the electrons alone, at long wavelengths; in size", "refractive index: LDA, of the electrons alone, at long wavelengths"], "in_general": "Perturbation theory gives the electronic permittivity and, except in most magnets, the Born charges. Where it can't take the ground state's functional, another stands in. Harmonic vibrations give the ions' part. Against measurements, r²SCAN's electronic permittivity was typically 5% off (HSE06's 2%), at worst 31% high or 66% low, and the top frequency 3%. Across 120 crystals, r²SCAN's static permittivity was typically 4% off below 20, and 21% above. Our DFT code gives the electrons' response and force constants. A repeat uses VASP. Our own scripts take slopes where runs give only forces or Berry phases, impose symmetry and sum rules, find the modes, and apply Gonze and Lee's formulas."}, "notes": ["Our DFT code calculated the response to a field and the vibrations at Γ by perturbation theory in LDA, for the relaxed crystal."], "structure": {"cell": {"a": 12.467, "b": 8.996, "c": 9.082}, "sites": [["Al", "8d", 0.1197, 0.2503, 0.0353], ["W", "4c", 0, 0.5226, 0.25], ["W", "8d", 0.1448, 0.1013, 0.3781], ["O", "8d", 0.0198, 0.181, 0.4227], ["O", "8d", 0.0618, 0.3664, 0.8855], ["O", "8d", 0.0985, 0.4076, 0.1684], ["O", "8d", 0.1386, 0.0928, 0.9057], ["O", "8d", 0.1725, 0.1344, 0.19], ["O", "8d", 0.245, 0.1801, 0.491]], "relaxed_in": "LDA", "starting_structure": "a calculated one from the Materials Project"}, "values": {"electronic_permittivity": 3.05, "static_permittivity": 5.9, "refractive_index": 1.746, "birefringence": 0.02, "lowest_optical_vibration_at_Γ_in_cm⁻¹": 24, "highest_vibration_at_Γ_without_the_longitudinal_shift_in_cm⁻¹": 1059, "highest_vibration_at_Γ_with_the_longitudinal_shift_in_cm⁻¹": 1062}, "notes_on_the_results": {"notes": ["Electronic permittivity ε∞, with the ions held: 3.01 along a, 3.08 along b and 3.06 along c, with a mean of 3.05. Well below the gap and above the vibrations, the mean gives a refractive index of 1.746, and the birefringence is 0.020.", "Born charges in e, as means over directions, with their range over an element's sites: Al +4.24, W +3.57 to +3.67, O −1.72 to −1.55.", "Static permittivity, with the ions free and the cell held: 5.64 along a, 6.02 along b and 6.01 along c, with a mean of 5.89. Of the 2.84 that the ions add to the mean, 0.37 comes from the vibration at 451 cm⁻¹ (kinetic energy 74% Al and 22% O), 0.32 from that at 452 cm⁻¹ (71% Al and 24% O) and 0.32 from that at 439 cm⁻¹ (73% Al and 22% O). The lowest vibration that adds 0.1 or more is at 345 cm⁻¹ (88% O), and adds 0.25. The polar vibrations' mean frequency, weighted by what each adds and taken over inverse squares, is 384 cm⁻¹. That leaves out those under 115 cm⁻¹, which together add only 0.10.", "Optical vibrations at Γ, without the longitudinal shift, run from 24 to 1059 cm⁻¹, and number 201. The lowest one's kinetic energy is 81% O and 19% W, and the highest one's 95% O. With the field that a long polar wave brings, the highest frequency in any direction is 1062 cm⁻¹."]}, "run_times": {"this_calculation": ["Our DFT code, LDA DFPT Γ-point phonons, permittivity and Born charges with their ground state (68 atoms, 12 k-points, further k-points of its own for the field's response): 4.2 min on 16 vCPUs (AMD EPYC)."]}}